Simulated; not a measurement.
{"title": "Si in place of Ga, by its depth in GaAs(001)-c(4×4)β, strained by +3.0% in its plane", "sort": "surface segregation", "process": "epitaxy on GaAs from the vapour, or its doping, pretreatment or contamination", "equation": "Si (deep) + Ga (shallow) → Si (shallow) + Ga (deep)", "surface": "GaAs(001)-c(4×4)β, strained by +3.0% in its plane: blocks of three As dimers on a whole layer of As. It is clean.", "series": [{"series": "surface segregation, as the strain changes (dopant: Si; its sublattice: cation sites; crystal: GaAs; face: (001)-c(4×4)β; cover: none)", "what_changes": "the strain", "here": "strained by +3.0% in its plane"}, {"series": "surface segregation, as the dopant changes (its sublattice: cation sites; crystal: GaAs; face: (001)-c(4×4)β; cover: none; strain: strained by +3.0% in its plane)", "what_changes": "the dopant", "here": "Si"}, {"series": "surface segregation, as the face changes (dopant: Si; its sublattice: cation sites; crystal: GaAs; cover: none; strain: strained by +3.0% in its plane)", "what_changes": "the face", "here": "(001)-c(4×4)β"}], "method": {"slab": "The slab has 14 atomic layers, and was built, before its strain, at the bulk's r²SCAN+rVV10 lattice constants. Its lowest two layers are held, as is the underside's ending of H on three dangling bonds in four. The top's reconstruction and cover were chosen, and weren't tested against others. The dopant was relaxed from the lattice's sites, and from those with four neighbours in the lattice also with one bond stretched. No other form, such as an interstitial, was searched for. For this record DFT relaxed all but the 28 held atoms of the slab's 122 (Ga₄₇SiAs₆₂H₁₂), in a periodic cell of 11.63 by 11.63 Å at 90° (1.35 nm²) that is 32.5 Å high.", "dft": "Plane-wave PAW DFT in our DFT code, with a cutoff of 510 eV (around which the plane waves fade out), a 2×2 mesh of k-points shifted from Γ by 0.5 and 0.5 of a step, Gaussian smearing of 0.02 eV and a dipole correction. Structures were converged on r²SCAN+rVV10's own forces, to 0.03 eV/Å unless a doubt says otherwise, by our optimiser, in which a learned potential only chooses the next point. Each energy is then a single point with a search for lower electronic states, magnetic ones included. The values in HSE06-D3(BJ), rev-vdW-DF2 and RPBE are such single points on r²SCAN+rVV10's structures, and not those methods' own minima or saddles. RPBE has no dispersion term, so can put a state that dispersion binds, as it does a large adsorbed molecule, far too high.", "search": "Each slab was relaxed by DFT from the built lattice, with no search for rebuilt forms, so a lower form may exist.", "warnings": "The optimiser's points go through the program's interface for dynamics, which can warn of a trajectory's energy whenever the search jumps to an unrelated structure. A real change of electronic state at a given structure shows against its single point, and is then listed as a doubt."}, "known_errors": ["This sort of step missed our check against measurements. Against 6 measured segregation enthalpies on Si(001) and Ge(001), r²SCAN+rVV10 was off by 0.29 eV on average (53% of their mean size), and too low in 4. On the same structures the error was 0.30 eV (53%) in HSE06-D3(BJ), 0.26 eV (47%) in rev-vdW-DF2, 0.28 eV (51%) in RPBE. Of 9 differences over 0.3 eV between those cases, r²SCAN+rVV10 had the right sign in 8, and was off by 0.39 eV (72%) on average. The references are all one laboratory's, from growth that may not have reached equilibrium, and no compound was checked.", "On our structures, mostly of non-metals, VASP's single points repeated 133 of r²SCAN+rVV10's barriers to 0.008 eV on average (1% of their mean size), and 159 reaction energies to 0.012 eV (1%). A finer k-mesh moved such values by under 0.01 eV on average (under 1%), and by 0.17 eV at most.", "Segregation energies can depend more on the k-mesh than that average, where the dopant gives a carrier. A dopant can also give its carrier to the surface's own states, and its energy then needn't have levelled off by the deep reference's layer.", "Energies are electronic ones, extrapolated to no smearing, with no zero-point, thermal or entropy terms and no spin–orbit coupling. They hold for this slab and coverage, and the slab's size wasn't varied for this case."], "values": [{"quantity": "segregation energy to the third atomic layer", "definition": "The neutral slab's energy with the Si atom there, less that with it in the ninth atomic layer, so it's negative where the shallower site is favoured. There is one Si atom to 135 Å² of the face, so neither state is the dilute bulk's. Where a layer has several such sites, the lowest counts.", "eV": {"r²SCAN+rVV10": -0.71, "HSE06-D3(BJ)": -0.78, "rev-vdW-DF2": -0.53, "RPBE": -0.57}, "agreement": "The slab's 3 methods with dispersion agree on the sign, and span 0.25 eV, or 35% of r²SCAN+rVV10's value. RPBE, without dispersion, has the same sign as r²SCAN+rVV10."}, {"quantity": "segregation energy to the fifth atomic layer", "definition": "As for the value before, at this site.", "eV": {"r²SCAN+rVV10": -0.2, "HSE06-D3(BJ)": -0.23, "rev-vdW-DF2": -0.11, "RPBE": -0.14}, "agreement": "The slab's 3 methods with dispersion agree on the sign, and span 0.12 eV, or 60% of r²SCAN+rVV10's value. RPBE, without dispersion, has the same sign as r²SCAN+rVV10."}, {"quantity": "segregation energy to the seventh atomic layer", "definition": "As for the value before, at this site.", "eV": {"r²SCAN+rVV10": -0.08, "HSE06-D3(BJ)": -0.1, "rev-vdW-DF2": 0.0, "RPBE": 0.0}, "agreement": "The slab's 3 methods with dispersion span 0.10 eV."}], "notes": ["In HSE06-D3(BJ) the total moment of 3 of the states doesn't fit the number of electrons, since levels are partly filled over the k-points. A state with a gap may lie lower in that method."], "states": {"about": "All of these are r²SCAN+rVV10's, unless a key names another method. An atom's number is its place in the cell, and a bonded neighbour is any atom within about 1.3 times the sum of the covalent radii, which at a saddle can be a mere contact. Bader's charges are left out where their basins were doubtful, and on a slab with covalent bonds between like atoms, where their signs can mislead. Löwdin's are on another scale, and are too positive by the electrons that their orbitals miss, as their mean shows. Atoms' moments are Hirshfeld's. A slab's gap and edges are those of the whole thin slab at its k-points, surface states and underside included, so they aren't the material's own. Those points omit Γ, so they can overstate even the slab's gap, and serve only to compare states. The dipole is the whole cell's, and is positive where its positive end is on top.", "each": [{"state": "Si in the third atomic layer", "formula": "Ga₄₇SiAs₆₂H₁₂", "forms_relaxed_by_dft": 6, "bonded_neighbours_Å": {"Si15": "As13 2.38, As7 2.38, As23 2.40, As29 2.41"}, "loewdin_charges_e": {"Si15": 0.35, "mean of all atoms": 0.03}, "gap_eV": {"r²SCAN+rVV10": 0.0, "HSE06-D3(BJ)": 0.0}, "dipole_e_Å": -0.5, "positions_Å": "As7 4.07 1.30 23.54; As13 1.50 -1.28 23.54; Si15 2.86 -0.06 22.01; As23 1.44 1.36 20.69; As29 4.24 -1.44 20.60"}, {"state": "Si in the fifth atomic layer", "formula": "Ga₄₇SiAs₆₂H₁₂", "forms_relaxed_by_dft": 6, "bonded_neighbours_Å": {"Si33": "As23 2.39, As41 2.42, As39 2.42, As25 2.43"}, "loewdin_charges_e": {"Si33": 0.35, "mean of all atoms": 0.03}, "moments_muB": {"cell": 1.0}, "gap_eV": {"r²SCAN+rVV10": 0.09, "HSE06-D3(BJ)": 0.18}, "band_edges_from_the_vacuum_eV": {"HSE06-D3(BJ)": {"highest_filled": -4.36, "lowest_empty": -4.19}}, "dipole_e_Å": -0.61, "positions_Å": "As23 1.44 1.44 20.67; As25 4.24 4.24 20.82; Si33 2.86 2.86 19.37; As39 4.28 1.47 17.98; As41 1.47 4.28 17.99"}, {"state": "Si in the seventh atomic layer", "formula": "Ga₄₇SiAs₆₂H₁₂", "forms_relaxed_by_dft": 6, "bonded_neighbours_Å": {"Si50": "As42 2.40, As39 2.40, As57 2.41, As56 2.41"}, "loewdin_charges_e": {"Si50": 0.36, "mean of all atoms": 0.03}, "gap_eV": {"r²SCAN+rVV10": 0.0, "HSE06-D3(BJ)": 0.0}, "dipole_e_Å": -0.85, "positions_Å": "As39 4.36 1.47 17.93; As42 7.15 4.24 17.94; Si50 5.76 2.85 16.56; As56 7.18 1.43 15.22; As57 4.34 4.28 15.22"}, {"state": "Si in the ninth atomic layer", "formula": "Ga₄₇SiAs₆₂H₁₂", "forms_relaxed_by_dft": 6, "bonded_neighbours_Å": {"Si66": "As56 2.41, As74 2.42, As58 2.42, As72 2.43"}, "loewdin_charges_e": {"Si66": 0.34, "mean of all atoms": 0.03}, "gap_eV": {"r²SCAN+rVV10": 0.0, "HSE06-D3(BJ)": 0.0}, "dipole_e_Å": -0.69, "positions_Å": "As56 7.25 1.43 15.17; As58 10.09 4.29 15.22; Si66 8.68 2.86 13.86; As72 10.09 1.45 12.47; As74 7.25 4.27 12.51"}]}, "run_times": ["r²SCAN+rVV10 relaxation in our DFT code, with the learned potential PET-MAD choosing the steps, 24 runs (122 atoms): 401 to 2,208 s each on 32 vCPUs (AMD EPYC, Intel Xeon).", "r²SCAN+rVV10 single point in our DFT code, with a search for lower electronic states, 24 runs (122 atoms): 218 to 677 s each on 32 vCPUs (AMD EPYC, AMD EPYC 9755, Intel Xeon).", "rev-vdW-DF2 single point in our DFT code, with a search for lower electronic states, 4 runs (122 atoms): 225 to 484 s each on 32 vCPUs (AMD EPYC 9755).", "RPBE single point in our DFT code, with a search for lower electronic states, 4 runs (122 atoms): 241 to 393 s each on 32 vCPUs (AMD EPYC 9755, Intel Xeon).", "HSE06-D3(BJ) single point in our DFT code, with a search for lower electronic states, 4 runs (122 atoms): 39 to 72 s each on one H100."]}